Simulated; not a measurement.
{"formula": "Y2ScInS6", "space_group": "R3", "property": "electric field gradients and quadrupole couplings", "method": {"name": "r²SCAN", "program": "dft", "known_error": "In our tests on 74 crystals, 83 quadrupole couplings of various elements lay typically 10% from the measured ones, and within 25% four times in five, though small ones can be far off."}, "notes": ["The gradients are for atoms at rest. Vzz is the tensor's principal value of largest size. A coupling is the size of eQVzz/h, for the isotope's tabulated quadrupole moment Q (Stone, IAEA, INDC(NDS)-0833, 2021). A site's number counts its element's sites in the structure's order.", "Spin–orbit coupling is left out, which can move the gradients at and beside In. In our tests it moved some heavy elements' by next to nothing, and Bi's in Bi₂Se₃ by over half.", "The remaining notes are on the crystal's structure and ground state.", "The gap in r²SCAN is typically 20 to 30% too narrow, by our tests."], "values": {"sites": {"Y1": {"Vzz_1e21_V_per_m2": 1.78, "asymmetry": 0.0}, "Y2": {"Vzz_1e21_V_per_m2": 2.56, "asymmetry": 0.0}, "Sc": {"Vzz_1e21_V_per_m2": -0.025, "asymmetry": 0.0, "isotope": "45Sc", "quadrupole_coupling_size_MHz": 0.131, "highest_NQR_line_MHz": 0.028}, "In": {"Vzz_1e21_V_per_m2": 1.86, "asymmetry": 0.0, "Vzz_axis": "along c", "isotope": "115In", "quadrupole_coupling_size_MHz": 34.7, "highest_NQR_line_MHz": 5.78}, "S1": {"Vzz_1e21_V_per_m2": 4.79, "asymmetry": 0.49, "isotope": "33S", "quadrupole_coupling_size_MHz": 8.03, "highest_NQR_line_MHz": 4.17}, "S2": {"Vzz_1e21_V_per_m2": 7.14, "asymmetry": 0.34, "isotope": "33S", "quadrupole_coupling_size_MHz": 12.0, "highest_NQR_line_MHz": 6.11}}}, "structure": {"cell": {"a": 6.731, "c": 17.961}, "sites": [["Y", "3a", 0, 0, 0], ["Y", "3a", 0, 0, 0.4954], ["Sc", "3a", 0, 0, 0.6978], ["In", "3a", 0, 0, 0.2024], ["S", "9b", 0.0415, 0.348, 0.7683], ["S", "9b", 0.0427, 0.684, 0.2684]], "relaxed_in": "r²SCAN", "starting_structure": "a calculated one from the Alexandria database"}, "ground_state": {"method": "r²SCAN", "program": "dft", "energy_above_hull_meV_per_atom": 52, "magnetic_order": "none"}, "notes_on_the_results": {"notes": ["By Löwdin's projections, In's p orbital along the axis of Vzz holds 0.51 electrons, and the two across it 0.52 each on average. These counts move charge from anions to cations, so they compare only between sites with like neighbours, and to about 0.03 electron. In our tests an imbalance of under 0.2 electron followed the gradient poorly."]}, "run_times": {"this_property": ["r²SCAN single point with electric field gradients (10 atoms, 196 k-points): 18 s on 4 vCPUs (AMD EPYC).", "r²SCAN single point (10 atoms, 196 k-points): 24 s on 4 vCPUs (AMD EPYC).", "Together these used 2.8 vCPU-minutes."]}}